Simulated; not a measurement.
{"formula": "MgSc2S4", "space_group": "Fd-3m", "property": "surface energy and band edges", "of": {"face": "(1 1 1)", "termination": "half a plane of Sc, with Mg at 0.77 Å beneath it as cut"}, "method": {"name": "r²SCAN on a slab, with HSE06 for the band edges that are marked so", "program": "dft", "known_error": "In our tests on ten faces, ionisation energies were on average 0.4 eV off in HSE06 and 0.8 in r²SCAN, and up to 1.1 and 1.7 too low (MgO), and seven faces' affinities 0.3 and 0.4 eV off on average, and up to 0.9 and 1.2; the surface energy is untested."}, "notes": ["The band edges are the crystal's own, and leave out the face's states in the gap.", "The cut leaves half of one plane on each side, and a face that ends in a whole plane can have very different values.", "The cut breaks 6.1 Sc–S (2.59 Å) and 4.1 Mg–S (2.45 Å) bonds per nm², for the two new faces together.", "The slab is bare and stoichiometric. A learned potential (PET-OMat) chose its cut and starting positions, from which r²SCAN relaxed it, with its middle held. A reconstruction may have been missed.", "The remaining notes are on the crystal's structure and ground state.", "The gap in r²SCAN is typically 20 to 30% too narrow, by our tests."], "caution": "Some of these results are doubtful; see the notes after them.", "values": {"surface_energy_J_per_m2": 0.94, "ionisation_energy_eV": 5.54, "electron_affinity_eV": 3.55, "ionisation_energy_hse06_eV": 5.9, "electron_affinity_hse06_eV": 3.27, "gap_at_face_eV": 1.55, "filled_surface_states_above_valence_top_eV": 0.45, "tensile_surface_stress_averaged_over_directions_N_per_m": -0.1, "outer_atoms_move_out_from_slab_middle_A": {"Sc": -0.41}}, "structure": {"origin_choice": 2, "cell": {"a": 10.663}, "sites": [["Mg", "8a", 0.125, 0.125, 0.125], ["Sc", "16d", 0.5, 0.5, 0.5], ["S", "32e", 0.2577, 0.2577, 0.2577]], "relaxed_in": "r²SCAN", "starting_structure": "a measured one from the Crystallography Open Database", "slab": {"atoms": 84, "thickness_A": 18.5, "surface_cell": {"a": 7.54, "b": 13.06, "gamma": 90.0}}}, "ground_state": {"method": "r²SCAN", "program": "dft", "energy_above_hull_meV_per_atom": 0, "magnetic_order": "none"}, "notes_on_the_results": {"notes": ["Relaxing moves Mg atoms by up to 1.5 Å, so the values are of a face that has rearranged, and may no longer end as it was cut.", "The surface stress isn't converged with thickness: a thinner slab gives 0.4 N/m."]}, "run_times": {"this_property": ["The learned potential PET-OMat, first guess at the structure, which DFT may not use (14 atoms): 8 s on 4 vCPUs (Intel Xeon).", "The learned potential PET-OMat, screening and relaxations of candidate slabs, 3 runs (at most 128 atoms): from 94 s (1 face) to 5.2 min (8 faces) on 16 vCPUs, summing to 8.6 min.", "r²SCAN single point, 8 runs: from 14 s (56 atoms, 2 k-points, cell with vacuum) to 2.8 min (84 atoms, 32 k-points, cell with vacuum) on 16 vCPUs (AMD EPYC), summing to 7.2 min.", "r²SCAN single point, 5 runs: from 12 s (14 atoms, 42 k-points) to 45 s (42 atoms, 6 k-points, cell with vacuum) on 4 vCPUs (AMD EPYC), summing to 2.3 min.", "r²SCAN single point (28 atoms, 30 k-points): 29 s on 4 vCPUs (Intel Xeon).", "r²SCAN single point (56 atoms, 6 k-points, cell with vacuum): 57 s on 16 vCPUs (AMD EPYC).", "r²SCAN relaxation in a fixed cell (56 atoms, 6 k-points, cell with vacuum, 5 steps): 28 s on 16 vCPUs (AMD EPYC).", "r²SCAN relaxation in a fixed cell, 5 runs (6 k-points, cell with vacuum): from 23 s (42 atoms, 5 steps) to 99 s (84 atoms, 6 steps) on 16 vCPUs (AMD EPYC), summing to 4.5 min.", "r²SCAN single point with band energies, 3 runs (6 k-points, cell with vacuum): from 69 s (70 atoms, bands at 14 k-points) to 2.4 min (84 atoms, bands at 17 k-points) on 16 vCPUs (AMD EPYC), summing to 4.7 min.", "r²SCAN single point with band energies (14 atoms, 3×3×3 k-mesh, bands at 1 k-point): 5 s on 4 vCPUs (AMD EPYC).", "HSE06 single point, 4 runs: from 7 s (14 atoms, 3×3×3 k-mesh) to 63 s (56 atoms, 2 k-points, cell with vacuum) on 16 vCPUs (AMD EPYC), summing to 2.9 min.", "Together these used 8.0 vCPU-hours.", "These runs were for 3 cuts of its faces together."]}}